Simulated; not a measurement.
{"formula": "V5Ga", "space_group": "Cmmm", "property": "plasma frequency and Fermi velocity", "method": {"name": "r²SCAN", "program": "The DFT code and BoltzTraP2 26.3.1", "known_error": "In our tests on 28 metals, its plasma frequencies missed the measured ones by 13% in the median and were mostly too high, most of all in the magnets Fe and FeSn, at 1.7 and 2.6 times the measured."}, "notes": ["BoltzTraP2 interpolated the bands from 520 irreducible k-points. The sums over the Fermi surface are at 300 K, without spin–orbit coupling. The plasma frequency is Drude's, unscreened. All electrons are taken to have one mean free path λ, which isn't calculated. Correlations that make electrons heavier are left out.", "These are the figures of the magnetic order that is given, and can change much with that order.", "The remaining notes are on the crystal's structure and ground state.", "r²SCAN can give a metal moments that are too large, or that the real one lacks, and can choose the wrong order."], "values": {"plasma_frequency_eV": 2.84, "rms_fermi_velocity_1e5_m_per_s": 2.31, "resistivity_times_mean_free_path_1e-16_ohm_m2": 15.3, "lowest_plasma_frequency_eV": 1.91, "highest_plasma_frequency_eV": 3.76, "resistivity_times_mean_free_path_along_best_axis_1e-16_ohm_m2": 8.57, "resistivity_times_mean_free_path_along_worst_axis_1e-16_ohm_m2": 31.2}, "structure": {"cell": {"a": 4.26, "b": 12.501, "c": 3.088}, "sites": [["V", "2a", 0, 0, 0], ["V", "4i", 0, 0.3246, 0], ["V", "4j", 0, 0.1624, 0.5], ["Ga", "2c", 0.5, 0, 0.5]], "relaxed_in": "r²SCAN", "starting_structure": "a calculated one from the Alexandria database"}, "ground_state": {"method": "r²SCAN", "program": "dft", "energy_above_hull_meV_per_atom": 25, "magnetic_order": "antiferromagnetic"}, "notes_on_the_results": {"notes": ["The plasma frequency is 3.76 eV along c, 2.53 along a and 1.91 along b, with a root mean square of 2.84. On their own k-mesh, these sums have 0.79 states per eV and atom at the Fermi level.", "The resistivity times λ is 8.57 × 10⁻¹⁶ Ω m² along c, 20.8 along a and 31.2 along b, with a harmonic mean of 15.3."]}, "run_times": {"this_property": ["r²SCAN single point with band energies, 5 runs (12 atoms, 512 k-points, spin-polarised): from 28 s (bands at 77 k-points) to 62 s (bands at 520 k-points) on 16 vCPUs (AMD EPYC), summing to 3.5 min.", "BoltzTraP2, band interpolation and Boltzmann transport, 3 runs (12 atoms, 18 bands): from 5 s (77 irreducible k-points) to 6 s (520 irreducible k-points) on 4 vCPUs (Intel Xeon), summing to 17 s.", "Together these used 58 vCPU-minutes."]}}